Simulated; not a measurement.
{"formula": "Ba2CuTeO6", "space_group": "C2/m", "property": "relaxed structure and ground state", "method": {"name": "MS2", "program": "VASP 6.6.1", "in_general": "The crystal is relaxed with density functional theory in VASP, a plane-wave PAW code, using MS2, a meta-GGA functional, with spin. DFT starts from a learned potential's guess (PET-MAD or PET-OMat) where that lies near the starting structure, and from the starting structure too where the guess goes far. A few collinear magnetic orders are tried wherever a moment survives, and the relaxation keeps the starting symmetry unless such an order lowers it. All this is at 0 K, for perfectly ordered crystals, without zero-point energy, spin–orbit coupling, a Hubbard U or long-range dispersion forces. VASP gives the energies, forces and stresses, and our own optimiser moves the atoms and the cell, with the stress corrected for the finite cutoff. In our tests, runs on one structure settled in states up to 0.17 eV per atom apart, and volumes were up to 8% too small."}, "structure": {"cell": {"a": 10.288, "b": 5.715, "c": 10.148, "beta": 107.6}, "sites": [["Ba", "4i", 0.1295, 0, 0.3814], ["Ba", "4i", 0.2856, 0, 0.8544], ["Cu", "4i", 0.4065, 0, 0.2162], ["Te", "2a", 0, 0, 0], ["Te", "2d", 0, 0.5, 0.5], ["O", "4i", 0.1743, 0, 0.1383], ["O", "4i", 0.3623, 0, 0.5938], ["O", "8j", 0.0678, 0.2428, 0.9016], ["O", "8j", 0.1013, 0.2706, 0.633]], "relaxed_in": "MS2", "starting_structure": "a calculated one from the Open Quantum Materials Database", "before_relaxation": {"space_group": "C2/m", "cell": {"a": 10.242, "b": 5.714, "c": 10.159, "beta": 108.12}, "sites": [["Ba", "4i", 0.1287, 0, 0.3735], ["Ba", "4i", 0.2848, 0, 0.8555], ["Cu", "4i", 0.4066, 0, 0.2169], ["Te", "2a", 0, 0, 0], ["Te", "2d", 0, 0.5, 0.5], ["O", "4i", 0.1859, 0, 0.1251], ["O", "4i", 0.3626, 0, 0.5949], ["O", "8j", 0.0502, 0.2431, 0.8876], ["O", "8j", 0.1046, 0.2678, 0.6326]]}}, "values": {"volume_Å3_per_atom": 14.22, "density_g_per_cm3": 6.56, "formation_energy_eV_per_atom": -1.934, "band_gap_eV": 1.44, "least_direct_gap_eV": 1.51, "magnetic_order": "antiferromagnetic", "net_spin_moment_μB_per_formula_unit": 0.0, "largest_atomic_spin_moment_μB": 0.67}, "notes_on_the_results": {"notes": ["Relaxed Ba₂CuTeO₆: space group C2/m, 20 atoms in the primitive cell, 14.22 Å³ per atom, 6.56 g/cm³", "Neighbours: Ba1 has 12 O at 2.64 to 3.28 Å [distorted BaO₁₂ anticuboctahedron]. Ba2 has 11 O at 2.80 to 3.16 Å [1 more O at 3.41 Å]. Cu has 6 O (5 at 1.96 to 2.28 and 1 at 2.57 Å) [CuO₆ octahedron, uneven bonds, angles 71 to 101°]. Te1 and Te2 have 6 O at 1.91 to 1.96 Å [TeO₆ octahedron, angles 85 to 95°]. O1 has 1 Te at 1.91 Å, 1 Cu at 2.28 Å (Te–O–Cu 155°) and 3 Ba (1 at 2.64 and 2 at 2.88 Å). O2 has 1 Te at 1.93 Å, 1 Cu at 2.57 Å and 4 Ba (1 at 2.69, 2 at 2.87 and 1 at 2.98 Å). O3 and O4 have 1 Te at 1.94 to 1.96 Å, 1 Cu at 1.96 to 2.04 Å (Te–O–Cu 87 to 168°) and 4 Ba at 2.80 to 3.28 Å. The shortest Cu–Te distance is 2.75 Å, Ba–Cu 3.42 Å, Ba–Te 3.52 Å and Ba–Ba 3.99 Å.", "DFT ends in this structure both from the starting structure and from a learned potential's guess.", "Formation energy: −1.934 eV per atom, from bcc Ba (space group Im-3m), fcc Cu (space group Fm-3m), trigonal Te (space group P3_121) and O₂ molecules.", "Magnetism: antiferromagnetic, with no net moment. Spins are opposed in all of the Cu–Cu pairs at 5.30 Å and in half at 5.41 Å. The spins form (110) layers 0.9 to 4.0 Å apart, two up and two down. The moments within atomic spheres, whose radii are about 0.4 of each atom's shortest bond and so grow with it, are Cu ±0.67, O4 ±0.08 μB.", "This is the lowest state found from 13 collinear starts. On the structure relaxed from parallel spins, rougher runs with fewer k-points give the states these energies in meV per Cu, by the share of Cu–Cu pairs that are opposed: this order (all at 5.30 Å, half at 5.41 Å and all at 5.49 Å), −13.9; all at 5.30 Å, half at 5.41 Å and none at 5.49 Å, −9.8; none at 5.30 Å, half at 5.41 Å and all at 5.49 Å, −8.4; none at 5.30 Å, half at 5.41 Å and none at 5.49 Å, −6.4; parallel, 0. With the full k-points, and relaxed only where that promised a gain, this state lies 13.0 meV per Cu below parallel spins. Relaxing this order promised next to no gain, so its structure is the one to which the parallel start relaxed. The list leaves out further states, from −4.9 up.", "Band gap (MS2): 1.44 eV, indirect. The least direct gap is 1.51 eV. That is in the zone of the magnetic cell, which is twice as large as the crystal's primitive cell and folds its bands."]}, "run_times": {"this_calculation": ["VASP, MS2 single point, 9 runs (20 atoms, light settings): from 3.3 min (18 k-points) to 12 min (18 k-points, spin-polarised) on 4 vCPUs, summing to 82 min.", "VASP, MS2 single point, 12 runs (spin-polarised): from 9.1 min (40 atoms, 12 k-points, light settings) to 26 min (20 atoms, 72 k-points) on 16 vCPUs, summing to 2.7 h.", "VASP, MS2 single point (40 atoms, 50 k-points, spin-polarised): 38 min on 32 vCPUs (Intel Xeon).", "The learned potential PET-OMat, finite-difference Hessian to precondition DFT's relaxation, 2 runs (20 atoms): 10 s each on 4 vCPUs (Intel Xeon).", "VASP, MS2 relaxation, 2 runs (20 atoms, 24 k-points, spin-polarised): 23 min (5 steps) and 27 min (6 steps) on 16 vCPUs (AMD EPYC).", "VASP, MS2 single point with band energies (40 atoms, 50 k-points, bands at 144 k-points, spin-polarised): 2.3 h on 32 vCPUs (Intel Xeon).", "Together these used 158 vCPU-hours."]}}